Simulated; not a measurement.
{"formula": "NaUSb2S6", "space_group": "R3", "property": "refractive index and optical absorption", "method": {"name": "r²SCAN+rVV10 by independent particles, moved to HSE06's gap, without excitons, local fields, phonons or spin–orbit coupling", "program": "dft", "known_error": "We have no test on magnets, and in our tests on 54 other crystals with direct gaps over 1.2 eV, it missed the refractive index measured below the gap by 3% on average."}, "notes": ["Spin–orbit coupling, which is left out, splits a partly filled f shell, and may change the gap and this spectrum markedly.", "The onsets share the error of HSE06's gap. We have no test on such magnets, and in our tests on four magnetic dioxides of actinides HSE06 missed the measured gap by 0.3 eV on average.", "Coordinates of k are in the reciprocal axes of the conventional cell.", "The remaining notes are on the crystal's structure and ground state.", "A partly filled 5f shell has several states in r²SCAN, and a calculation can end in one that is up to 0.1 eV per atom above the lowest, with another gap and another ranking of the magnetic orders.", "The ground state's moments on uranium are the spins alone, without the orbital moments that spin–orbit coupling brings. The real moments on uranium, and their order, may be quite different, or they may vanish.", "r²SCAN puts the filled 5f levels of uranium too high and the empty ones too low, so the real gap may be much wider than r²SCAN's.", "With spin–orbit coupling a gap in r²SCAN+rVV10 is usually too narrow, so it needn't be nearer the real one than the gap without.", "r²SCAN+rVV10 can choose the wrong magnetic order, or give one to a crystal that really has none."], "caution": "Some of these results are doubtful; see the notes after them.", "structure": {"cell": {"a": 7.02, "c": 18.357}, "sites": [["Na", "3a", 0, 0, 0], ["U", "3a", 0, 0, 0.4839], ["Sb", "3a", 0, 0, 0.302], ["Sb", "3a", 0, 0, 0.8092], ["S", "9b", 0.0005, 0.2835, 0.3897], ["S", "9b", 0.0541, 0.7059, 0.5556]], "relaxed_in": "r²SCAN+rVV10", "starting_structure": "a calculated one from the Alexandria database"}, "values": {"refractive_index_at_long_wavelengths": 2.81, "electronic_permittivity": 7.88, "refractive_index_at_589_nm": 3.35, "refractive_index_at_589_nm_by_polarisation": {"across c": 3.41, "along c": 3.22}, "birefringence_at_long_wavelengths": 0.049, "birefringence_at_589_nm": 0.193, "abbe_number": null, "onset_of_direct_absorption_at_1_per_μm_eV": 2.12, "onset_above_band_gap_eV": 0.17, "onset_of_direct_absorption_at_10_per_μm_eV": 2.47, "direct_absorption_at_589_nm_per_μm": 0.42, "efficiency_of_an_ideal_solar_cell_0.5_μm_thick_by_direct_absorption_percent": 18.1}, "ground_state": {"method": "r²SCAN+rVV10", "program": "dft", "energy_above_hull_meV_per_atom": 83, "magnetic_order": "ferromagnetic", "kind_of_order_is_decided_in_this_method": false}, "notes_on_the_results": {"notes": ["Every transition is moved up by 0.69 eV, which makes the least direct gap 2.10 eV, as in HSE06. The band gap in HSE06 is 1.96 eV, and without a phonon or the flip of a spin nothing is absorbed between the two.", "The transition across r²SCAN+rVV10's least direct gap, at the zone-boundary point k = (0.5, 0, 0.5), is weak: its Kane energy 2|p|²/m is 0.02 eV, as a mean over polarisations (0.02 across c and 0.01 along c). The first transition at that point whose mean Kane energy is 1 eV or more lies 2.07 eV higher.", "The polarisations' onsets lie close together: their spread, from where one reaches 1 per μm to where all do, is 0.03 eV.", "Up to 9 eV, the mean ε₂, smoothed by 0.1 eV, has a peak of 11 at 4.6 eV.", "Light of 589 nm lies above the direct gap, so the index there is the real part of a complex one, which we haven't tested and which can change fast with the wavelength. The mean index rises by 0.4477 from 656 to 486 nm, for an Abbe number of 5.3, which doesn't count, since the crystal absorbs at or near those wavelengths.", "Sunlight (AM1.5G) offers 15.6 mA/cm² above the band gap of 1.96 eV, of which a film 500 nm thick on a mirror, with no reflection at its front, absorbs 11.9 by direct transitions. With only the radiative loss of a perfect absorber with that gap, a film's efficiency would be 18.1%.", "In a magnet one shift for all transitions is crude, and those within an ion's own shell, which colour many such crystals, are missing. Local fields, which are strong in a molecule or a molecular ion, would lower the index most along its bonds, and can halve the birefringence. With uranium, spin–orbit coupling could lower the edge by anything from almost nothing to about 1.2 eV, and no value from this spectrum is corrected for that. If p, d or f levels of uranium and Sb form a band edge, spin–orbit coupling mixes them, which can brighten a weak or forbidden transition, though not one that parity forbids. r²SCAN+rVV10 misplaces the f levels of uranium, so the transitions from or to them are unreliable.", "The remaining notes are on the crystal's structure and ground state.", "The magnetic order is undecided, since the lowest states are too close to rank with confidence. The spins lie 7.0 Å or more apart and hardly couple, so they would be paramagnetic at all but the lowest temperatures.", "The gap depends on the order: in r²SCAN+rVV10 and on the same k-points, another state, with opposed spins and no net moment, has a gap that is 0.06 eV wider."]}, "run_times": {"this_property": ["HSE06 single point with band energies, 2 runs (10 atoms, 3×3×3 k-mesh, bands at 3 k-points, spin-polarised): 87 s to 2.8 min each on 16 vCPUs (Intel Xeon).", "PBEsol+U single point, 2 runs (10 atoms, 2×2×2 k-mesh, spin-polarised): 14 to 59 s each on 4 vCPUs (Intel Xeon).", "PBEsol+U search for the lowest filling of the orbitals (10 atoms, 2×2×2 k-mesh, spin-polarised, light settings): 27 s on 4 vCPUs (Intel Xeon).", "r²SCAN+rVV10 single point with independent-particle optics, 2 runs (10 atoms, 200 k-points, spin-polarised): 74 s (1 k-point for the optics, 28 empty bands) and 5.6 min (60 empty bands, k·p interpolation between the k-points) on 16 vCPUs (Intel Xeon).", "Together these used 3.1 vCPU-hours."]}}